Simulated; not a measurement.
{"material": "amorphous Hf₅₇La₄₃ oxide", "family": "amorphous high-κ oxides", "design": {"base": "Hf", "second": "La", "second_percent": 43, "third": null, "third_percent": 0, "fourth": null, "fourth_percent": 0, "nitrogen": 0}, "nominal_atomic_percent": {"Hf": 20.47, "La": 15.44, "O": 64.09}, "method": "The learned potential PET-MAD-S 1.6 cooled 6 melts of about 103 atoms (starting temperature 4400 to 4500 K) at 97 to 99 K/ps, with its pressure corrected to DFT's, to 45% of their starting temperature, and then to 300 K in a few ps. r²SCAN+rVV10 then relaxed each glass's atoms and volume at 0 K. Springs kept the hot anions from pairing. So fast a quench leaves more disorder than a real glass has, and the composition may really crystallise or unmix. VASP then calculated the cells in r²SCAN+rVV10 at one k-point, without spin. A cell counts as relaxed if no force is over 0.15 eV/Å. A learned potential proposes how the ions follow a strain or a field, and directions in which it slides are pinned. That can leave one cell's modulus a fifth too high. The moduli are Voigt's averages, an upper bound. Neighbours are counted within 1.32 times the cation's usual distance to its three nearest anions, and their means are over the cations. The mean bond length averages each kind of bond's median. The formation energy is from the elements' crystals and molecules, whose runs had their own cutoff and k-meshes, with no correction. The electrons' responses are plain r²SCAN's. The spectrum is of independent electrons on a finer mesh, with the empty bands raised by HSE06's shift. Tauc's line is fitted where α is 30,000 to 200,000 per cm, and no gap is given where it ends well below the cells' lowest transitions. The index is at 633 nm, from ε∞ in a finite field, with that spectrum's dispersion.", "check_against_measurements": {"summary": "Against measurements on dense films and bulk glasses of oxides and oxynitrides, this method's mean error, and its root-mean-square error in a change, were: density 1% low and 5% (45 cases); Young's modulus 18% low and 21% (29 cases); index 1% high and 3% (34 cases); dielectric constant κ 3% low and 37% (76 cases); Tauc gap 13% low and 23% (31 cases, and 1 with no value). Over amorphous materials of all sorts, they were 1% high and 2% for 50 bond lengths, and 1% high and 13% for 53 coordination numbers. No formation energy or thermal conductivity was compared.", "properties": {"density": {"bar": "met", "least_change_taken_as_resolved": "12%"}, "Young's modulus": {"bar": "missed, with an error in a change of 21% (23% among films), against a bar of 11% and 64% for predicting no change", "least_change_taken_as_resolved": "26%"}, "refractive index": {"bar": "missed, with an error in a change of 4.1% among films, against a bar of 3.5% and 19% for predicting no change", "least_change_taken_as_resolved": "7%"}, "dielectric constant κ": {"bar": "missed, with an error in a change of 37% (45% among films), against a bar of 15% and 90% for predicting no change", "least_change_taken_as_resolved": "57%"}, "Tauc gap": {"bar": "missed, with an error in a change of 23%, against a bar of 9% and 39% for predicting no change", "least_change_taken_as_resolved": "26%"}, "mean bond length": {"bar": "missed, with an error in a change of 2.7% among films, against a bar of 2% and 22% for predicting no change", "least_change_taken_as_resolved": "4%"}, "mean coordination number": {"bar": "missed, with an error in a change of 13% (15% among films), against a bar of 10% and 69% for predicting no change", "least_change_taken_as_resolved": "17%"}}}, "known_limit": "In the comparison with measurements, five of nine films with much La or Zr had a calculated κ of 1.6 to 1.8 times the measured one, though two of LaLuO₃ had a third too little. So a rise in κ that comes from adding either may not be real.", "density_g_per_cm3": {"mean": 7.984, "standard_error": 0.047, "cells": 6}, "youngs_modulus_gpa": {"mean": 106.287, "standard_error": 4.704, "cells": 6}, "refractive_index": {"mean": 2.074, "standard_error": 0.005, "cells": 4}, "static_dielectric_constant": {"mean": 23.586, "standard_error": 0.674, "cells": 4}, "tauc_gap_ev": {"mean": 5.319, "standard_error": 0.097, "cells": 4}, "mean_coordination": {"mean": 6.635, "standard_error": 0.046, "cells": 6}, "mean_bond_length_angstrom": {"mean": 2.293, "standard_error": 0.005, "cells": 6}, "formation_energy_ev_per_atom": {"mean": -3.762, "standard_error": 0.006, "cells": 6}, "reuss_lower_bound_on_youngs_modulus_gpa": 95.556, "neighbours": {"Hf": {"O": {"number": 6.0, "median_distance_angstrom": 2.082}}, "La": {"O": {"number": 7.469, "median_distance_angstrom": 2.515}}, "O": {"Hf": {"number": 1.909, "median_distance_angstrom": 2.082}, "La": {"number": 1.811, "median_distance_angstrom": 2.515}}}, "spectrum": {"note": "Near and below the gap it includes the defect states that so fast a quench leaves.", "photon_energy_ev": [4.3, 4.8, 5.3, 5.8, 6.3, 6.8, 7.3, 7.8, 8.3], "epsilon_2": [0.0, 0.0, 0.05, 0.342, 1.196, 2.821, 4.249, 4.785, 4.905]}, "notes_on_the_results": {"remarks": ["HSE06's highest filled and lowest empty levels at Γ, which may be a defect's, lie 5.25, 4.92, 4.93, 5.16 eV apart in the cells. It puts the six levels on each side of the gap 1.11 eV further apart, on average, than r²SCAN does.", "Tauc's line is fitted to the cells' mean r²SCAN spectrum of independent electrons, raised by that much, where α is 30,000 to 200,000 cm⁻¹. α first reaches 10,000 cm⁻¹ at 5.45 eV and 100,000 cm⁻¹ at 6.15 eV.", "The cells' own indices are 2.083, 2.059, 2.081, 2.073, and those cells' mean density is 7.973 g/cm³."]}, "run_times": ["melt and quench on the learned potential PET-MAD-S 1.6 (with VASP's single points, to correct its pressure), 6 runs (103 atoms): 5,927 to 9,101 s each on 4 vCPUs (AMD EPYC).", "r²SCAN+rVV10 relaxation in VASP, 6 runs (103 atoms): 702 to 1,527 s each on 16 vCPUs (AMD EPYC, Intel Xeon).", "r²SCAN response to a field in VASP, 4 runs (103 atoms): 1,596 to 3,797 s each on 16 vCPUs (AMD EPYC, Intel Xeon).", "r²SCAN+rVV10 force constants in VASP, 4 runs (103 atoms): 1,064 to 2,229 s each on 16 vCPUs (AMD EPYC, Intel Xeon).", "r²SCAN+rVV10 elastic constants in VASP, 6 runs (103 atoms): 1,659 to 4,938 s each on 16 vCPUs (AMD EPYC, Intel Xeon).", "HSE06 levels in VASP, 4 runs (103 atoms): 371 to 652 s each on 16 vCPUs (AMD EPYC).", "r²SCAN optical spectrum in VASP, 4 runs (103 atoms): 1,037 to 1,834 s each on 16 vCPUs (AMD EPYC)."]}